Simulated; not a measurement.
{"formula": "ZnSeO4", "space_group": "I-4", "property": "elastic stiffness", "method": {"name": "r²SCAN, from the stresses under strains of about 1% with the atoms relaxed, at 0 K", "program": "dft", "known_error": "In our tests of r²SCAN on semiconductors and insulators without moments, the bulk modulus was typically 6% from the measured one (167 crystals), and the shear modulus 4%, mostly too high (57)."}, "notes": ["The constants are the independent ones, in Voigt's notation, with x along a and y in the plane of a and b.", "The first three moduli are a polycrystal's, as Hill's means of Reuss's and Voigt's bounds, and they give the sound speeds and the Debye temperature. The hydrostatic bulk modulus is a single crystal's, in the limit of zero pressure. The minimum conductivity is Cahill's estimate of what vibrations alone would carry in the same solid fully disordered, at high temperature, and isn't the crystal's.", "An elastically stable crystal can still have unstable vibrations.", "The remaining notes are on the crystal's structure and ground state.", "The gap in r²SCAN is typically 20 to 30% too narrow, by our tests."], "caution": "Some of these results are doubtful; see the notes after them.", "structure": {"cell": {"a": 5.177, "c": 7.487}, "sites": [["Zn", "2a", 0, 0, 0], ["Se", "2c", 0, 0.5, 0.25], ["O", "8g", 0.1564, 0.2862, 0.1283]], "relaxed_in": "r²SCAN", "starting_structure": "a calculated one from the Alexandria database"}, "values": {"bulk_modulus_GPa": 17.5, "shear_modulus_GPa": 7.7, "young_modulus_GPa": 20.1, "poisson_ratio": 0.31, "elastically_stable": true, "elastic_constants_GPa": {"C11": 30.7, "C12": 4.3, "C13": 16.4, "C33": 23.3, "C44": 9.8, "C66": 8.8, "C16": 0.4}, "density_g_per_cm3": 3.45, "hydrostatic_bulk_modulus_GPa": 17.4, "bulk_modulus_bounds_GPa": [17.4, 17.7], "shear_modulus_bounds_GPa": [6.5, 8.9], "universal_anisotropy_index": 1.9, "bulk_over_shear_modulus": 2.29, "young_moduli_along_x_y_z_GPa": [16.4, 16.4, 7.9], "linear_compressibilities_along_x_y_z_per_TPa": [24.9, 24.9, 7.93], "longitudinal_sound_speed_km_per_s": 2.84, "transverse_sound_speed_km_per_s": 1.49, "mean_sound_speed_km_per_s": 1.67, "debye_temperature_K": 194, "minimum_lattice_thermal_conductivity_W_per_m_K": 0.49}, "ground_state": {"method": "r²SCAN", "program": "dft", "energy_above_hull_meV_per_atom": 27, "magnetic_order": "none"}, "notes_on_the_results": {"notes": ["The crystal is so anisotropic that its polycrystal's shear modulus, and what follows from that, is only a rough guide.", "The remaining notes are on the crystal's structure and ground state.", "The crystal lies 27 meV per atom above another structure of this formula, one from the Materials Project in space group Pnma."]}, "run_times": {"this_property": ["r²SCAN relaxation in a fixed cell for the elastic constants, 3 runs (6 atoms, 6×6×6 k-mesh): from 12 s (1 step) to 47 s (5 steps) on 4 vCPUs (Intel Xeon), summing to 1.7 min.", "r²SCAN relaxation in a fixed cell for the elastic constants, 2 runs (6 atoms, 6×6×6 k-mesh, 5 steps): 14 to 25 s each on 16 vCPUs.", "Together these used 17 vCPU-minutes."]}}